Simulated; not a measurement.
{"formula": "Mg3Ga2Br8", "space_group": "C2/m", "property": "orbital make-up of the electronic states", "method": {"name": "r²SCAN+rVV10, with Löwdin's projections of the states", "program": "our DFT code", "known_error": "In our tests on 61 crystals, our DFT code and VASP agreed within 0.05 eV on a centre and 1 point on a share nine times in ten, but another choice of orbitals often changes a share by 10 to 60% of itself, and typically moves a centre by 0.1 eV, or by 0.3 for an early metal's d and 0.7 for a metal's p."}, "notes": ["Our DFT code projects the states on free atoms' orbitals, made orthogonal by Löwdin's method, and our own script averages over energy, so counts and shares are approximate.", "A shell's centre is the mean energy of the middle 80% of its filled states, over all its element's atoms, and its marks are the means around their 10% and 90% points. Its count includes its share of the bonds, so a formally empty shell has one too.", "Energies are from the valence-band top, and states are counted down to −17 eV. A shell may have gaps between its marks, so its centre is a mean and needn't be a level. Weight in a distant band can pull a mark far out, and the centre too.", "The shares of the highest filled and the lowest empty state are means over any states that are degenerate with them. Those within 0.3 eV can differ, since a flatter band nearby can outweigh that state.", "The rest of the states lies in shells that aren't named, such as most elements' outer s, or in no orbital, as between the atoms. Most metals' empty p shells aren't projected on, so their neighbours' counts and shares take in part of that weight.", "These states are calculated without spin–orbit coupling, which would split Br 4p.", "The remaining notes are on the crystal's structure and ground state.", "The gap of a halide in r²SCAN+rVV10 is typically 25 to 35% too narrow, by our tests."], "values": {"filled_shells": {"Ga 4s": {"electrons_per_atom": 2.0, "centre_eV": -2.87, "lower_mark_eV": -5.0, "upper_mark_eV": -0.2}, "Ga 4p": {"electrons_per_atom": 0.9, "centre_eV": null, "lower_mark_eV": null, "upper_mark_eV": -1.6}, "Br 4p": {"electrons_per_atom": 5.6, "centre_eV": -2.37, "lower_mark_eV": -4.1, "upper_mark_eV": -1.1}}, "shares_within_0.3_eV_of_the_valence_band_top_percent": {"Br 4p": 60, "Ga 4s": 37, "Ga 4p": 1, "the rest": 2}, "shares_within_0.3_eV_of_the_conduction_band_bottom_percent": {"Ga 4p": 68, "Br 4p": 5, "the rest": 26}, "shares_of_the_highest_filled_state_percent": {"Br 4p": 62, "Ga 4s": 36, "the rest": 1}, "shares_of_the_lowest_empty_state_percent": {"Ga 4p": 69, "Br 4p": 2, "the rest": 29}}, "structure": {"cell": {"a": 15.165, "b": 7.779, "c": 6.785, "beta": 107.68}, "sites": [["Mg", "2a", 0, 0, 0], ["Mg", "4h", 0, 0.2574, 0.5], ["Ga", "4i", 0.2737, 0, 0.8433], ["Br", "4i", 0.1023, 0, 0.4004], ["Br", "4i", 0.3894, 0, 0.5594], ["Br", "8j", 0.1024, 0.2389, 0.8969]], "relaxed_in": "r²SCAN+rVV10", "starting_structure": "a calculated one from the Alexandria database"}, "ground_state": {"method": "r²SCAN+rVV10", "program": "our DFT code", "energy_above_hull_meV_per_atom": 84, "magnetic_order": "none"}, "notes_on_the_results": {"notes": ["Part of Ga 4p lies far down, among the s bands, which pull its lower mark down to −14.6 eV, and can pull its centre too, which comes out at −4.68 eV, so neither is given as a value."]}, "run_times": {"this_property": ["Our DFT code, r²SCAN+rVV10 single point with density of states (13 atoms, 4×4×4 k-mesh, 576-point k-mesh for the density of states): 28 s on 16 vCPUs (Intel Xeon)."]}}